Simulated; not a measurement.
{"formula": "C11H18CdO10", "space_group": "P-1", "property": "surface energy and band edges", "of": {"face": "(0 1 0)", "termination": "4 H (out of H4O), with H at 0.21 Å, CHO at 0.41 Å, O (out of H4O) at 1.32 Å and H at 1.54 Å beneath it as cut"}, "method": {"name": "r²SCAN+rVV10 on a slab, with HSE06 for the band edges that are marked so", "program": "dft", "known_error": "In our tests on ten faces, ionisation energies were on average 0.4 eV off in HSE06 and 0.8 in r²SCAN, and up to 1.1 and 1.7 too low (MgO), and seven faces' affinities 0.3 and 0.4 eV off on average, and up to 0.9 and 1.2; the surface energy is untested."}, "notes": ["Layers, chains or molecules can stay where the learned potential left them, with forces under the limit, so the outer atoms' moves are unsure.", "The cut isn't flat, but goes round some atoms.", "The cut breaks only hydrogen bonds, 9.6 H···O (1.77 to 1.97 Å) per nm², for the two new faces together.", "The slab is bare and stoichiometric. A learned potential (PET-OMat) chose its cut and starting positions, from which r²SCAN+rVV10 relaxed it, with its middle held. A reconstruction may have been missed.", "The remaining notes are on the crystal's structure and ground state.", "The gap in r²SCAN+rVV10 is typically 20 to 30% too narrow, by our tests."], "caution": "Some of these results are doubtful; see the notes after them.", "values": {"surface_energy_J_per_m2": 0.23, "ionisation_energy_eV": 5.62, "electron_affinity_eV": 1.55, "ionisation_energy_hse06_eV": 6.09, "electron_affinity_hse06_eV": 1.16, "gap_at_face_eV": 4.07, "tensile_surface_stress_averaged_over_directions_N_per_m": 0.2, "outer_atoms_move_out_from_slab_middle_A": {"H": {"least": -0.43, "greatest": 0.1}}}, "structure": {"cell": {"a": 7.279, "b": 8.58, "c": 11.464, "alpha": 86.57, "beta": 86.63, "gamma": 88.56}, "sites": [["Cd", "2i", 0.2523, 0.2492, 0.4831], ["H", "2i", 0.0797, 0.715, 0.6478], ["H", "2i", 0.0483, 0.8935, 0.6134], ["H", "2i", 0.0301, 0.8144, 0.131], ["H", "2i", 0.0906, 0.3306, 0.1688], ["H", "2i", 0.1313, 0.5897, 0.9769], ["H", "2i", 0.2194, 0.5558, 0.5464], ["H", "2i", 0.2064, 0.4642, 0.7208], ["H", "2i", 0.1356, 0.5796, 0.4225], ["H", "2i", 0.2242, 0.8432, 0.2147], ["H", "2i", 0.2405, 0.9075, 0.0018], ["H", "2i", 0.2709, 0.5702, 0.0976], ["H", "2i", 0.2765, 0.8641, 0.7986], ["H", "2i", 0.3577, 0.5996, 0.7077], ["H", "2i", 0.3727, 0.5829, 0.953], ["H", "2i", 0.42, 0.3471, 0.8435], ["H", "2i", 0.4171, 0.661, 0.4179], ["H", "2i", 0.4733, 0.8309, 0.8832], ["H", "2i", 0.4693, 0.8329, 0.3709], ["C", "2i", 0.0343, 0.1757, 0.687], ["C", "2i", 0.0793, 0.8762, 0.2038], ["C", "2i", 0.1544, 0.1123, 0.0934], ["C", "2i", 0.1584, 0.2743, 0.0953], ["C", "2i", 0.2435, 0.0332, 0.0025], ["C", "2i", 0.2532, 0.3612, 1.0056], ["C", "2i", 0.2581, 0.5354, 0.0084], ["C", "2i", 0.3369, 0.122, 0.913], ["C", "2i", 0.3424, 0.2843, 0.9142], ["C", "2i", 0.4192, 0.8978, 0.8078], ["C", "2i", 0.4649, 0.1431, 0.2999], ["O", "2i", 0.0219, 0.7875, 0.5913], ["O", "2i", 0.0343, 0.3203, 0.6593], ["O", "2i", 0.0582, 0.0397, 0.1853], ["O", "2i", 0.1253, 0.0769, 0.6293], ["O", "2i", 0.2279, 0.5739, 0.7014], ["O", "2i", 0.2362, 0.5275, 0.4644], ["O", "2i", 0.3891, 0.0397, 0.3665], ["O", "2i", 0.4293, 0.06, 0.82], ["O", "2i", 0.4482, 0.2878, 0.3175], ["O", "2i", 0.4802, 0.2722, 0.6098]], "relaxed_in": "r²SCAN+rVV10", "starting_structure": "a measured one from the Crystallography Open Database", "slab": {"atoms": 240, "thickness_A": 25.7, "surface_cell": {"a": 7.28, "b": 11.46, "gamma": 93.4}}}, "ground_state": {"method": "r²SCAN+rVV10", "program": "dft", "energy_above_hull_meV_per_atom": 139, "magnetic_order": "none"}, "notes_on_the_results": {"notes": ["Relaxing moves H atoms by up to 1.2 Å, so the values are of a face that has rearranged, and may no longer end as it was cut.", "The remaining notes are on the crystal's structure and ground state.", "Its volume ends 6% smaller than in the measured structure from which it began. The calculation leaves out thermal and zero-point expansion."]}, "run_times": {"this_property": ["The learned potential PET-OMat, first guess at the structure, which DFT may not use (80 atoms): 59 s on 4 vCPUs (AMD EPYC).", "The learned potential PET-OMat, screening and relaxations of candidate slabs, 6 runs: from 11 s (at most 128 atoms) to 30 min (at most 200 atoms, 7 faces) on 16 vCPUs, summing to 53 min.", "r²SCAN+rVV10 relaxation in a fixed cell, 10 runs (cell with vacuum): from 98 s (160 atoms, 4 k-points, 18 steps) to 6.2 min (240 atoms, 4 k-points, 17 steps) on 16 vCPUs, summing to 32 min.", "r²SCAN+rVV10 single point, 18 runs: from 11 s (80 atoms, 24 k-points) to 1.7 min (160 atoms, 6 k-points, cell with vacuum) on 16 vCPUs, summing to 14 min.", "r²SCAN+rVV10 single point with band energies, 6 runs: from 19 s (80 atoms, 12 k-points, bands at 1 k-point) to 4.9 min (240 atoms, 6 k-points, bands at 17 k-points, cell with vacuum) on 16 vCPUs, summing to 18 min.", "HSE06 single point with band energies (80 atoms, 12 k-points, bands at 1 k-point): 26 s on 32 vCPUs (AMD EPYC).", "HSE06 single point, 5 runs (160 atoms, cell with vacuum): from 2.2 min (2 k-points) to 5.5 min (4 k-points) on 16 vCPUs (Intel Xeon), summing to 17 min.", "Together these used 36 vCPU-hours.", "These runs were for 5 cuts of its faces together."]}}